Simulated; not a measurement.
{"formula": "BaGeTeO6", "space_group": "P-6c2", "property": "vacancy", "of": {"defect": "Te vacancy", "charge": 0}, "method": {"name": "r²SCAN supercell, relaxed in a fixed cell", "program": "dft", "known_error": "In 25 pure metals the vacancy's energy was 0.3 eV from the measured one on average and up to 1.1 eV off, and five vacancies other than O's in compounds with a gap were 0.2 to 1.1 eV too low; no alloy or metallic compound was checked, and of magnetic compounds only two oxides, whose O vacancies were 0.3 and 0.9 eV too high."}, "notes": ["It is in a supercell of 72 atoms that repeats every 10.2 Å.", "In the compound the chemical potential of Te is at most its element's, and wherever it is lower, the vacancy costs less by as much.", "Only the neutral defect was calculated, though in a crystal with a gap a charged one may cost less.", "The values leave out spin–orbit coupling.", "The remaining notes are on the crystal's structure and ground state.", "The gap in r²SCAN is typically 20 to 30% too narrow, by our tests."], "caution": "Some of these results are doubtful; see the notes after them.", "structure": {"cell": {"a": 5.109, "c": 11.669}, "sites": [["Ba", "2b", 0, 0, 0.25], ["Ge", "2c", "1/3", "2/3", 0], ["Te", "2e", "2/3", "1/3", 0], ["O", "12l", 0.0039, 0.3885, 0.093]], "relaxed_in": "r²SCAN", "starting_structure": "a calculated one from the Open Quantum Materials Database"}, "values": {"formation_energy_with_its_atom_put_in_its_element_eV": 10.24, "element_as": "trigonal Te (space group P3_121)", "change_of_net_moment_muB": 0.0}, "ground_state": {"method": "r²SCAN", "program": "dft", "energy_above_hull_meV_per_atom": 0, "magnetic_order": "none"}, "notes_on_the_results": {"notes": ["Those differ slightly, which adds to the error of any difference between the runs, and can by itself fail a check.", "With no atom moved, it would take 17.19 eV in a run without spin, and perhaps far less with spin.", "Relaxing moves the nearest atoms: 6 O by between 1.13 Å inwards and 0.48 Å outwards. That counts only the distance from the site, and the whole move is up to 1.53 Å. The distances that shorten by 0.4 Å or more, to under 3.6 Å, are 1 O–O from 3.84 to 1.37 Å, 4 Ba–O from 3.63 to 3.06 Å, 2 O–O from 2.77 to 1.45 Å, 2 Ge–O from 3.73 to 2.61 Å, 2 O–O from 2.95 to 2.21 Å, 2 O–O from 3.42 to 2.93 Å and 4 more, which may include new bonds. Further out, 2 O move by 0.6 Å.", "The crystal's gap in r²SCAN is 3.86 eV, and the vacancy leaves 12.0 electrons in it, about 0.6 eV above the valence band (from 0.3 to 1.0 eV in this cell).", "A learned potential (PET-OMat) gave DFT its first guess. It also pushed the atoms around this vacancy to look for other minima, and the lowest that it reached in that way led DFT to a higher form. Seven further starting structures for DFT had a new bond or two between the vacancy's anions, or one anion moved into the empty site. One of the first kind gave the lowest form. Also relaxed: the same site from a starting structure with an anion in the empty site, 0.05 eV higher (its largest move is O's 2.11 Å, its shortest new contact is O–O at 1.39 Å and its highest filled level lies about 1.3 eV above the valence band); the same site from a pushed guess, 0.25 eV higher (its largest move is O's 2.20 Å, its shortest new contact is O–O at 1.38 Å and its highest filled level lies about 1.5 eV above the valence band); the same site from a starting structure with bonded anions, 0.65 eV higher (its largest move is O's 0.88 Å, its shortest new contact is O–O at 1.21 Å and its highest filled level lies about 1.5 eV above the valence band); the same site from a starting structure with bonded anions, 0.73 eV higher; the same site from a starting structure with bonded anions, 1.05 eV higher; the same site from a starting structure with bonded anions, 1.89 eV higher; the same site from a starting structure with bonded anions, 2.00 eV higher; the same site from the undistorted crystal, 2.17 eV higher."]}, "run_times": {"this_property": ["The learned potential PET-OMat, relaxations of a supercell with a vacancy (71 atoms, 1 defect position): 73 s on 16 vCPUs (Intel Xeon).", "r²SCAN relaxation in a fixed cell, 12 runs (2×2×2 k-mesh): from 18 s (71 atoms, 9 steps) to 1.7 min (71 atoms, spin-polarised, 14 steps) on 16 vCPUs, summing to 12 min.", "r²SCAN single point, 25 runs (71 atoms): from 13 s to 67 s (both of those: 2×2×2 k-mesh, spin-polarised) on 16 vCPUs, summing to 13 min.", "r²SCAN single point, 3 runs: from 7 s (18 atoms, 32 k-points) to 51 s (71 atoms, 2×2×2 k-mesh) on 4 vCPUs, summing to 68 s.", "r²SCAN relaxation in a fixed cell (71 atoms, 2×2×2 k-mesh, spin-polarised, 21 steps): 20 min on 16 vCPUs (AMD EPYC).", "Together these used 12 vCPU-hours.", "Its runs, timed or not, include those on the perfect crystal, but not any shared ones behind its element's energy."]}}